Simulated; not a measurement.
{"series": "Ions by the loss of H from SiCpHₙ, in the gas", "what_changes": "the number of H ligands, n", "about": "These values are gathered from the members' own records, and the series may have further members that aren't given here. A pair of members is compared in the methods that have both. The methods disagree on it if two put it in opposite orders, each by more than any stated margin, and it's otherwise too close to tell if one is within that margin. Signs are counted likewise. A percentage is null where the mean size is within the margin. Agreement between methods doesn't show that they're right.", "quantities": [{"quantity": "the threshold at 0 K of dissociative attachment, with the electron on what is lost, in eV", "methods_and_checks": ["A threshold is the least energy that an electron has to bring for the parts at rest, with no barrier or resonance calculated, and a negative one means that the step gives out energy. Single points in PySCF, in a triple-zeta basis with diffuse functions (quadruple zeta for CCSD(T)), on ωB97X-D3(BJ) structures, with a shared spin–orbit shift and, unless the value is vertical, zero-point energy. A member may never have been made. Each ion has the lowest form that any start reached. Other isomers weren't searched for, and may lie lower. Thresholds of attachment aren't checked against measurements."], "members": [{"member": "e⁻ + SiCpH → SiCp + H⁻", "ωB97M-V": 2.39, "PBE0-D3(BJ)": 2.36, "r²SCAN-D4": 2.29, "B2GP-PLYP-D3(BJ)": 2.55, "CCSD(T)": 2.4}, {"member": "e⁻ + SiCpH2 → SiCpH + H⁻", "ωB97M-V": 1.28, "PBE0-D3(BJ)": 1.59, "r²SCAN-D4": 1.67, "B2GP-PLYP-D3(BJ)": 1.63, "CCSD(T)": 1.49}, {"member": "e⁻ + SiCpH3 → SiCpH2 + H⁻", "ωB97M-V": 3.16, "PBE0-D3(BJ)": 3.09, "r²SCAN-D4": 3.0, "B2GP-PLYP-D3(BJ)": 3.31, "CCSD(T)": 3.18}], "agreement": {"margin": 0.05, "all methods": {"on_each_member's_sign": {"agree": 3, "disagree": 0}, "on_each_pair's_order": {"agree": 3, "disagree": 0}}, "PBE0-D3(BJ) against ωB97M-V": {"on_each_member's_sign": {"agree": 3, "disagree": 0}, "on_each_pair's_order": {"agree": 3, "disagree": 0}, "mean_difference": 0.07, "mean_absolute_difference_as_percent_of_the_mean_size": 6.0, "mean_absolute_difference_in_changes_between_members_as_percent_of_their_mean_size": 20.2}, "r²SCAN-D4 against ωB97M-V": {"on_each_member's_sign": {"agree": 3, "disagree": 0}, "on_each_pair's_order": {"agree": 3, "disagree": 0}, "mean_difference": 0.0433, "mean_absolute_difference_as_percent_of_the_mean_size": 9.5, "mean_absolute_difference_in_changes_between_members_as_percent_of_their_mean_size": 29.3}, "B2GP-PLYP-D3(BJ) against ωB97M-V": {"on_each_member's_sign": {"agree": 3, "disagree": 0}, "on_each_pair's_order": {"agree": 3, "disagree": 0}, "mean_difference": 0.22, "mean_absolute_difference_as_percent_of_the_mean_size": 9.7, "mean_absolute_difference_in_changes_between_members_as_percent_of_their_mean_size": 10.6}, "CCSD(T) against ωB97M-V": {"on_each_member's_sign": {"agree": 3, "disagree": 0}, "on_each_pair's_order": {"agree": 3, "disagree": 0}, "mean_difference": 0.08, "mean_absolute_difference_as_percent_of_the_mean_size": 3.5, "mean_absolute_difference_in_changes_between_members_as_percent_of_their_mean_size": 10.6}}}, {"quantity": "the threshold at 0 K of dissociative ionisation, in eV", "methods_and_checks": ["A threshold is the least energy that an electron has to bring for the parts at rest, with no barrier or resonance calculated, and a negative one means that the step gives out energy. Single points in PySCF, in a triple-zeta basis with diffuse functions (quadruple zeta for CCSD(T)), on ωB97X-D3(BJ) structures, with a shared spin–orbit shift and, unless the value is vertical, zero-point energy. A member may never have been made. Each ion has the lowest form that any start reached. Other isomers weren't searched for, and may lie lower. The check that follows covers only the members that are marked as within it. On 16 measured thresholds of dissociative ionisation (of halomethanes, three hydrides and three carbonyls), ωB97M-V is off by a mean of 0.25 eV (2.1%), which passes the limit of 3% that was set beforehand, as do its trends."], "members": [{"member": "e⁻ + SiCpH → SiCp⁺ (rearranged) + H + 2 e⁻", "note": "SiCp⁺ has 2 new Si–C contacts at a bonding distance (2.14 Å). So this value isn't comparable with an intact ion's.", "ωB97M-V": 7.92, "PBE0-D3(BJ)": 7.96, "r²SCAN-D4": 8.07, "B2GP-PLYP-D3(BJ)": 8.0, "CCSD(T)": 8.07}, {"member": "e⁻ + SiCpH2 → SiCpH⁺ (rearranged) + H + 2 e⁻", "note": "SiCpH⁺ has 1 new Si–C contact at a bonding distance (2.08 Å). So this value isn't comparable with an intact ion's.", "ωB97M-V": 9.46, "PBE0-D3(BJ)": 9.45, "r²SCAN-D4": 9.58, "B2GP-PLYP-D3(BJ)": 9.58, "CCSD(T)": 9.72}, {"member": "e⁻ + SiCpH3 → SiCpH2⁺ (rearranged) + H + 2 e⁻", "note": "SiCpH2⁺ has 1 new Si–C contact at a bonding distance (1.93 Å). So this value isn't comparable with an intact ion's.", "ωB97M-V": 9.92, "PBE0-D3(BJ)": 9.78, "r²SCAN-D4": 9.85, "B2GP-PLYP-D3(BJ)": 9.88, "CCSD(T)": 10.06}], "agreement": {"margin": 0.05, "all methods": {"on_each_member's_sign": {"agree": 3, "disagree": 0}, "on_each_pair's_order": {"agree": 3, "disagree": 0}}, "PBE0-D3(BJ) against ωB97M-V": {"on_each_member's_sign": {"agree": 3, "disagree": 0}, "on_each_pair's_order": {"agree": 3, "disagree": 0}, "mean_difference": -0.0367, "mean_absolute_difference_as_percent_of_the_mean_size": 0.7, "mean_absolute_difference_in_changes_between_members_as_percent_of_their_mean_size": 9.0}, "r²SCAN-D4 against ωB97M-V": {"on_each_member's_sign": {"agree": 3, "disagree": 0}, "on_each_pair's_order": {"agree": 3, "disagree": 0}, "mean_difference": 0.0667, "mean_absolute_difference_as_percent_of_the_mean_size": 1.2, "mean_absolute_difference_in_changes_between_members_as_percent_of_their_mean_size": 11.0}, "B2GP-PLYP-D3(BJ) against ωB97M-V": {"on_each_member's_sign": {"agree": 3, "disagree": 0}, "on_each_pair's_order": {"agree": 3, "disagree": 0}, "mean_difference": 0.0533, "mean_absolute_difference_as_percent_of_the_mean_size": 0.9, "mean_absolute_difference_in_changes_between_members_as_percent_of_their_mean_size": 8.0}, "CCSD(T) against ωB97M-V": {"on_each_member's_sign": {"agree": 3, "disagree": 0}, "on_each_pair's_order": {"agree": 3, "disagree": 0}, "mean_difference": 0.183, "mean_absolute_difference_as_percent_of_the_mean_size": 2.0, "mean_absolute_difference_in_changes_between_members_as_percent_of_their_mean_size": 6.0}}}, {"quantity": "the threshold at 0 K of dissociative attachment, with the electron on what remains, in eV", "methods_and_checks": ["A threshold is the least energy that an electron has to bring for the parts at rest, with no barrier or resonance calculated, and a negative one means that the step gives out energy. Single points in PySCF, in a triple-zeta basis with diffuse functions (quadruple zeta for CCSD(T)), on ωB97X-D3(BJ) structures, with a shared spin–orbit shift and, unless the value is vertical, zero-point energy. A member may never have been made. Each ion has the lowest form that any start reached. Other isomers weren't searched for, and may lie lower. Thresholds of attachment aren't checked against measurements."], "members": [{"note": "The methods disagree on the spin of SiCp⁻: the triplet is lower in r²SCAN-D4, by up to 0.04 eV. The relaxed SiCp⁻ is taken as the singlet in every method.", "ωB97M-V": 2.48, "PBE0-D3(BJ)": 2.35, "r²SCAN-D4": 2.36, "B2GP-PLYP-D3(BJ)": 2.47, "CCSD(T)": 2.36}, {"note": "SiCpH⁻ has 1 stretched or broken Si–C bond (2.75 Å). So this value isn't comparable with an intact ion's.", "ωB97M-V": 1.63, "PBE0-D3(BJ)": 1.6, "r²SCAN-D4": 1.64, "B2GP-PLYP-D3(BJ)": 1.65, "CCSD(T)": 1.66}, {"ωB97M-V": 2.25, "PBE0-D3(BJ)": 2.18, "r²SCAN-D4": 2.21, "B2GP-PLYP-D3(BJ)": 2.29, "CCSD(T)": 2.29}]}]}